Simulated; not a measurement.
{"formula": "Ag2ZnScF7", "space_group": "Imm2", "property": "lattice thermal conductivity", "of": {"temperature_K": 300}, "method": {"name": "harmonic phonons by finite displacements in r²SCAN", "program": "Our DFT code for the forces and phonopy 4.13 for the interpolation, with our own scripts for the force constants and sums", "known_error": "In our tests of r²SCAN, 11 of 136 crystals with a measured structure had an imaginary mode, and in 7 crystals whose lowest mode was at 20i to 73i cm⁻¹, VASP's lay within 9 cm⁻¹ of it."}, "notes": ["Wavevectors q are in the reciprocal axes of the conventional cell. After ≡ comes the shortest equivalent one.", "The remaining notes are on the crystal's structure and ground state.", "r²SCAN puts Cu's and Ag's filled d levels too high, so such a compound's gap is typically 1 to 2 eV too narrow, and can close."], "structure": {"cell": {"a": 7.445, "b": 10.61, "c": 7.785}, "sites": [["Ag", "4c", 0.2431, 0, 0], ["Ag", "4d", 0, 0.2635, 0.2146], ["Zn", "4c", 0.2477, 0, 0.4661], ["Sc", "4d", 0, 0.2485, 0.7186], ["F", "2a", 0, 0, 0.3762], ["F", "2b", 0, 0.5, 0.0489], ["F", "4d", 0, 0.1552, 0.948], ["F", "4d", 0, 0.3474, 0.4932], ["F", "8e", 0.1979, 0.133, 0.6458], ["F", "8e", 0.1999, 0.3663, 0.7857]], "relaxed_in": "r²SCAN", "starting_structure": "a calculated one from the Materials Cloud three-dimensional crystals database, as copied in the data set Massive Atomic Diversity"}, "values": {"conductivity_W_per_m_K": null}, "ground_state": {"method": "r²SCAN", "program": "our DFT code", "energy_above_hull_meV_per_atom": 12, "magnetic_order": "none"}, "notes_on_the_results": {"notes": ["No conductivity was calculated, since the Boltzmann equation needs every phonon to be real.", "There are imaginary modes at 4 of the 5 wavevectors that were calculated. The lowest calculated mode is 30i cm⁻¹ at the zone-boundary point q = (0, 0, 1) ≡ (0, 1, 0). It has 69% of its kinetic energy on Ag and 28% on F, and moves the atoms mostly along b. F moves furthest. So the crystal would distort at 0 K, unless zero-point motion prevents it. Heat can make such a structure stable, which harmonic phonons can't show."]}, "run_times": {"this_property": ["Our DFT code, r²SCAN single point (22 atoms, 128 k-points): 55 s on 4 vCPUs (AMD EPYC).", "Our DFT code, r²SCAN single point, 169 runs: from 14 s (22 atoms, 128 k-points) to 2.2 min (44 atoms, 64 k-points) on 16 vCPUs (AMD EPYC), summing to 2.8 h.", "Our DFT code, r²SCAN DFPT permittivity and Born charges with their ground state (22 atoms, 48 k-points, further k-points of its own for the field's response): 45 s on 16 vCPUs (AMD EPYC).", "phonopy, phonon spectrum and thermal properties from given force constants (22 atoms): 22 s on 4 vCPUs (Intel Xeon).", "phonopy, phonon density of states from given force constants (22 atoms): 8 s on 4 vCPUs (Intel Xeon).", "Together these used 44 vCPU-hours."]}}